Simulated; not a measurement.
{"formula": "Sn3AsSCl", "space_group": "P2_1/m", "property": "relaxed structure and formation energy", "method": {"name": "r²SCAN+rVV10", "program": "dft"}, "notes": ["The values with spin–orbit coupling rest on a further run, with no atom moved. All the others leave it out.", "The hull is built from a list of measured and predicted phases of these elements, in the same method. Most of those were relaxed by a learned potential and then loosely by DFT, which in a few left the potential's cell as it was.", "A label such as Sn1 counts that element's sites, in the structure's order.", "Our list of phases has no other structure of this formula, so none was compared."], "caution": "Some of these results are doubtful; see the notes after them.", "structure": {"cell": {"a": 8.516, "b": 4.156, "c": 8.958, "beta": 97.77}, "sites": [["Sn", "2e", 0.0175, 0.25, 0.3664], ["Sn", "2e", 0.2177, 0.25, 0.0107], ["Sn", "2e", 0.5645, 0.25, 0.6964], ["As", "2e", 0.9374, 0.25, 0.8273], ["S", "2e", 0.333, 0.25, 0.4563], ["Cl", "2e", 0.6865, 0.25, 0.1893]], "relaxed_in": "r²SCAN+rVV10", "before_relaxation": {"source": "a calculated one from the Alexandria database", "space_group": "P2_1/m", "cell": {"a": 8.672, "b": 4.217, "c": 9.194, "beta": 98.91}, "sites": [["Sn", "2e", 0.022, 0.25, 0.3634], ["Sn", "2e", 0.214, 0.25, 0.0087], ["Sn", "2e", 0.5659, 0.25, 0.6956], ["As", "2e", 0.9323, 0.25, 0.8253], ["S", "2e", 0.3355, 0.25, 0.4523], ["Cl", "2e", 0.6867, 0.25, 0.1798]]}}, "values": {"formation_energy_eV_per_atom": -0.454, "energy_above_hull_meV_per_atom": 58, "cohesive_energy_eV_per_atom": 3.43, "band_gap_eV": 0.0, "states_at_fermi_level_per_eV_per_atom": 0.006, "unenhanced_sommerfeld_coefficient_mJ_per_K2_per_mol_of_atoms": 0.014, "density_g_per_cm3": 5.27, "volume_Å3_per_atom": 26.17, "magnetic_order": "none", "formation_energy_with_spin_orbit_eV_per_atom": -0.445, "band_gap_with_spin_orbit_eV": 0.0, "states_at_fermi_level_with_spin_orbit_per_eV_per_atom": 0.007, "dimensions_of_bonding": 3, "is_polar": false, "nearest_neighbours_Å": {"Sn–S": 2.7, "Sn–As": 2.71, "Sn–Cl": 2.93}, "neighbours": {"Sn1": "1 S at 2.70 Å, 2 As at 2.77 Å, 1 Cl at 3.04 Å and 2 Sn at 3.21 Å [SnSAs₂Cl, all to one side, with angles of 83, 88, 97 and 166°]", "Sn2": "3 As (1 at 2.71 and 2 at 2.95 Å) and 2 Cl at 2.93 Å", "Sn3": "3 S (2 at 2.70 and 1 at 2.71 Å), 1 As at 3.23 Å and 2 Cl at 3.24 Å", "As": "6 Sn at 2.71 to 3.23 Å", "S": "4 Sn (3 at 2.70 and 1 at 2.71 Å)", "Cl": "5 Sn (2 at 2.93, 1 at 3.04 and 2 at 3.24 Å)"}, "lowest_mixture_of_other_formulas": [{"formula": "Sn4As3", "space_group": "R-3m", "share_of_atoms": 0.389, "formation_energy_eV_per_atom": -0.087, "structure_is_from": "the Materials Project"}, {"formula": "SnS", "space_group": "Pnma", "share_of_atoms": 0.333, "formation_energy_eV_per_atom": -0.522, "structure_is_from": "the Materials Project"}, {"formula": "SnCl2", "space_group": "Pnma", "share_of_atoms": 0.25, "formation_energy_eV_per_atom": -1.218, "structure_is_from": "the Materials Project"}, {"formula": "Sn", "share_of_atoms": 0.028}], "energy_above_that_mixture_meV_per_atom": 58}, "notes_on_the_results": {"notes": ["DFT reaches this structure both by itself and after a learned potential has taken the relaxation's first steps. No distortion of lower symmetry was looked for, except any that an order of spins or orbitals brings, so the crystal may be unstable against one.", "The states at the Fermi level are averaged over about 0.1 eV. The mesh of k-points doesn't resolve so few, so they and the Sommerfeld coefficient are only rough.", "Through its 2 As, 1 S and 1 Cl, Sn1 shares edges with 5 Sn, and corners with 7 Sn (Sn–As/S/Cl–Sn 97 to 161°). Through its 3 As and 2 Cl, Sn2 shares edges with 8 Sn, and corners with 7 Sn (Sn–As/Cl–Sn 72 to 164°). Through its 1 As, 3 S and 2 Cl, Sn3 shares edges with 7 Sn, and corners with 8 Sn (Sn–As/S/Cl–Sn 72 to 164°).", "The formation energy is relative to grey Sn, grey As, orthorhombic S₈ and Cl₂ molecules.", "No moments survive from a start with parallel spins.", "Any gap is under 0.05 eV, as the valence and conduction bands touch or nearly do.", "With spin–orbit coupling it has no gap, as the valence and conduction bands touch.", "Its bands, in r²SCAN+rVV10, touch or overlap only slightly, and that functional can close a real gap."], "on_the_method": {"known_error": "On compounds with a large volume per atom in our tests, it missed measured formation enthalpies by 0.06 eV per atom and volumes by 1.7% on average. Its competing phases and elements may have used any of our builds. Put on one zero, their energies agreed within 0.13 meV per atom in nine of ten, but about one magnetic run in fifty ended in another state."}}, "run_times": {"relaxation_and_ground_state": ["The learned potential PET-MAD, first guess at the structure, which DFT may not use (12 atoms): 14 s on 4 vCPUs (AMD EPYC).", "r²SCAN+rVV10 single point, 4 runs (12 atoms, 36 k-points): from 15 s (light settings) to 29 s (spin-polarised) on 4 vCPUs (Intel Xeon), summing to 94 s.", "r²SCAN+rVV10 relaxation, 3 runs (12 atoms): from 12 s (140 k-points, 2 steps) to 36 s (120 k-points, 11 steps) on 16 vCPUs (Intel Xeon), summing to 69 s.", "r²SCAN+rVV10 single point with band energies, 3 runs (12 atoms, 72 k-points): from 10 s (bands at 44 k-points) to 17 s (bands at 147 k-points) on 16 vCPUs (Intel Xeon), summing to 37 s.", "r²SCAN+rVV10 single point with band energies, 2 runs (12 atoms, 72 k-points): 22 s (bands at 10 k-points) and 24 s (bands at 9 k-points) on 4 vCPUs (Intel Xeon).", "r²SCAN+rVV10 single point with density of states (12 atoms, 72 k-points, 576-point k-mesh for the density of states): 35 s on 16 vCPUs (Intel Xeon).", "r²SCAN+rVV10+SOC single point with density of states (12 atoms, 72 k-points, 576-point k-mesh for the density of states): 5.8 min on 16 vCPUs (Intel Xeon).", "r²SCAN+rVV10+SOC single point with band energies (12 atoms, 72 k-points, bands at 13 k-points): 25 s on 16 vCPUs (Intel Xeon).", "Together these used 2.4 vCPU-hours."]}}